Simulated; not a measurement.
{"formula": "BaCaMgSb2", "space_group": "Cmc2_1", "property": "electronic permittivity and Born charges", "method": {"name": "HSE06 perturbation theory, with the ions held, on the structure from r²SCAN+rVV10", "program": "dft", "known_error": "In our tests of HSE06 on 19 crystals without moments, the electronic permittivity was typically 2% from the measured one, and at worst 35% too low."}, "notes": ["The indices and the reflectance, at normal incidence, hold well below the gap and above the vibrations, and the polarisability is by Clausius and Mossotti's relation. A single permittivity is a mean over directions, and the single index and the reflectance follow from the mean electronic permittivity. The principal indices are listed lowest first, and the birefringence is their spread.", "Tensors have x along a and y in the plane of a and b, and a Born tensor is that of the atom at its site's listed position, with a row for each direction of the field. An element's sites are numbered in the structure's order.", "The structure's stability wasn't tested in HSE06.", "The values leave out spin–orbit coupling.", "The remaining notes are on the crystal's structure and ground state.", "Without spin–orbit coupling, a narrow gap in r²SCAN+rVV10 of a compound of Sb, Te, Hg or Tl can be too wide as well as too narrow."], "caution": "Some of these results are doubtful; see the notes after them.", "values": {"electronic_permittivity": 8.93, "refractive_index": 2.99, "principal_refractive_indices": [2.965, 2.994, 3.005], "birefringence": 0.04, "reflectance_below_the_gap": 0.249, "electronic_polarisability_Å3_per_formula_unit": 28.6, "electronic_permittivity_tensor": [[9.03, 0, 0], [0, 8.96, 0], [0, 0, 8.79]], "born_charges_e": [{"site": "Ba", "mean": 2.68, "tensor": [[2.42, 0, 0], [0, 3.36, 0.17], [0, 0.26, 2.26]]}, {"site": "Ca", "mean": 2.08, "tensor": [[2.45, 0, 0], [0, 1.7, 0.23], [0, 0.12, 2.09]]}, {"site": "Mg", "mean": 1.64, "tensor": [[1.86, 0, 0], [0, 1.43, 0.19], [0, -0.03, 1.64]]}, {"site": "Sb1", "mean": -3.22, "tensor": [[-3.22, 0, 0], [0, -3.49, 0.15], [0, -0.04, -2.94]]}, {"site": "Sb2", "mean": -3.19, "tensor": [[-3.51, 0, 0], [0, -3.01, -0.25], [0, -0.17, -3.05]]}]}, "structure": {"cell": {"a": 4.768, "b": 18.712, "c": 7.408}, "sites": [["Ba", "4a", 0, 0.1978, 0], ["Ca", "4a", 0, 0.0208, 0.2875], ["Mg", "4a", 0, 0.4068, 0.117], ["Sb", "4a", 0, 0.1643, 0.5167], ["Sb", "4a", 0, 0.4425, 0.5036]], "relaxed_in": "r²SCAN+rVV10", "starting_structure": "a guess, made by putting other elements into another crystal's structure, and relaxing or resizing it with learned potentials"}, "ground_state": {"method": "r²SCAN+rVV10", "program": "dft", "energy_above_hull_meV_per_atom": 0, "magnetic_order": "none"}, "notes_on_the_results": {"notes": ["Those differ slightly, which adds to the error of any difference between the runs, and can by itself fail a check.", "The field's k-mesh was a little too coarse. So HSE06's response is corrected by two thirds of the change that r²SCAN shows from that mesh to a converged one, since HSE06's electronic permittivity changed by about that share in our tests. Uncorrected, the mean electronic permittivity is 8.70.", "Where the gap without exact exchange is narrow or closed, as it is here, HSE06's electronic permittivity can be far off."]}, "run_times": {"this_property": ["HSE06 single point (10 atoms, 36 k-points): 22 s on 16 vCPUs (AMD EPYC).", "HSE06 DFPT permittivity and Born charges with their ground state (10 atoms, 36 k-points): 21 min on 32 vCPUs (AMD EPYC).", "r²SCAN DFPT permittivity and Born charges with their ground state (10 atoms, 36 k-points): 81 s on 16 vCPUs (AMD EPYC).", "r²SCAN DFPT permittivity and Born charges with their ground state (10 atoms, 80 k-points, 270-point k-mesh for the density and further k-points of its own for the field's response): 1.8 min on 16 vCPUs (AMD EPYC).", "Together these used 12 vCPU-hours."]}}